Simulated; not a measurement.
{"formula": "Y3O2(SeO3)2Cl", "space_group": "Pnma", "property": "phonon spectrum", "method": {"name": "harmonic phonons by finite displacements in r²SCAN", "program": "The DFT code for the forces and phonopy 4.13 for the dynamical matrices, with our own scripts for the force constants, their interpolation and the sums", "known_error": "In our tests of r²SCAN on insulators without moments, the highest optical frequency at Γ, without any longitudinal shift, was typically 1.3% from the measured one (91 crystals) and the entropy at 298 K 1.2% (62), with nine in ten within about 6 and 4%, but one soft polar mode was 30% too low. Those tests had phonopy's usual interpolation, and not this one, which hasn't been tested against measurement. It's least sure for the softest sound waves, which it can make too stiff or too soft, and so for the displacements, above all in layers, chains or molecules."}, "notes": ["The force constants are from frozen waves at 8 distinct wavevectors, on a superlattice that is at least 10 Å across.", "The LO–TO splitting is from Born charges and ε∞ found by perturbation theory with r²SCAN.", "The optical frequencies at Γ are without the shift of the longitudinal modes.", "The sums over the modes are given whether or not the crystal survives to each temperature, and leave out anharmonicity and thermal expansion.", "An instability between the calculated wavevectors could be missed, as could a weak one to a uniform strain.", "The Debye temperature is that of a Debye spectrum with the same mean frequency, and can lie far from the usual one, which rests on the sound waves.", "Wavevectors q are in the reciprocal axes of the conventional cell.", "The remaining notes are on the crystal's structure and ground state.", "The gap in r²SCAN is typically 20 to 30% too narrow, by our tests."], "structure": {"cell": {"a": 5.497, "b": 14.66, "c": 11.015}, "sites": [["Y", "4c", 0.0572, 0.25, 0.1466], ["Y", "8d", 0.0693, 0.068, 0.3572], ["Se", "8d", 0.0876, 0.6074, 0.1238], ["Cl", "4c", 0.0744, 0.25, 0.4773], ["O", "8d", 0.0763, 0.1358, 0.9983], ["O", "8d", 0.081, 0.0213, 0.8112], ["O", "8d", 0.1803, 0.0454, 0.5578], ["O", "8d", 0.1908, 0.6531, 0.744]], "relaxed_in": "r²SCAN", "starting_structure": "a calculated one from the Materials Project"}, "values": {"has_imaginary_modes": false, "highest_frequency_cm-1": 874, "optical_frequencies_at_gamma_cm-1": [44, 47, 62, 67, 79, 82, 85, 87, 89, 90, 93, 94, 95, 99, 102, 103, 104, 109, 115, 121, 121, 124, 127, 129, 129, 131, 132, 134, 139, 140, 144, 145, 146, 148, 150, 151, 153, 155, 156, 158, 161, 162, 162, 162, 164, 165, 166, 171, 172, 172, 174, 174, 181, 183, 186, 189, 191, 192, 196, 198, 198, 199, 202, 208, 208, 211, 218, 219, 221, 222, 227, 229, 230, 230, 231, 233, 241, 243, 248, 250, 254, 256, 262, 263, 265, 272, 280, 284, 287, 289, 290, 292, 293, 332, 338, 339, 339, 357, 359, 367, 369, 372, 377, 377, 381, 381, 382, 406, 406, 410, 416, 417, 418, 420, 424, 427, 431, 434, 436, 438, 439, 443, 446, 448, 460, 469, 469, 472, 479, 479, 480, 488, 499, 508, 522, 543, 561, 579, 587, 594, 606, 654, 654, 667, 677, 681, 682, 703, 714, 730, 732, 749, 752, 756, 761, 764, 799, 836, 838, 845, 846, 846, 848, 859, 868], "highest_longitudinal_frequency_at_gamma_cm-1": 874, "frequencies_at_zone_boundary_cm-1": {"q = (0, 0, 1/2)": [27, 27, 48, 48, 60, 60, 68, 68, 79, 79, 80, 80, 90, 90, 98, 98, 100, 100, 104, 104, 110, 110, 118, 118, 126, 126, 127, 127, 133, 133, 136, 136, 141, 141, 142, 142, 148, 148, 153, 153, 156, 156, 158, 158, 164, 164, 166, 166, 169, 169, 176, 176, 178, 178, 179, 179, 182, 182, 191, 191, 195, 195, 199, 199, 201, 201, 203, 203, 209, 209, 215, 215, 226, 226, 229, 229, 233, 233, 240, 240, 242, 242, 257, 257, 265, 265, 273, 273, 275, 275, 279, 279, 291, 291, 296, 296, 336, 336, 340, 340, 358, 358, 372, 372, 374, 374, 376, 376, 380, 380, 406, 406, 413, 413, 416, 416, 425, 425, 428, 428, 434, 434, 440, 440, 454, 454, 456, 456, 474, 474, 478, 478, 483, 483, 498, 498, 527, 527, 556, 556, 582, 582, 600, 600, 663, 663, 676, 676, 692, 692, 700, 700, 729, 729, 756, 756, 758, 758, 782, 782, 838, 838, 847, 847, 855, 855, 869, 869], "q = (0, 1/2, 1/2)": [33, 33, 37, 37, 52, 52, 69, 69, 78, 78, 90, 90, 90, 90, 98, 98, 104, 104, 107, 107, 116, 116, 118, 118, 124, 124, 128, 128, 128, 128, 136, 136, 138, 138, 140, 140, 147, 147, 150, 150, 156, 156, 161, 161, 161, 161, 168, 168, 172, 172, 175, 175, 176, 176, 178, 178, 182, 182, 191, 191, 194, 194, 202, 202, 203, 203, 205, 205, 207, 207, 216, 216, 226, 226, 230, 230, 230, 230, 239, 239, 243, 243, 255, 255, 266, 266, 272, 272, 276, 276, 277, 277, 292, 292, 294, 294, 336, 336, 340, 340, 360, 360, 372, 372, 373, 373, 378, 378, 379, 379, 406, 406, 416, 416, 419, 419, 422, 422, 430, 430, 432, 432, 439, 439, 454, 454, 454, 454, 477, 477, 478, 478, 479, 479, 488, 488, 542, 542, 549, 549, 583, 583, 599, 599, 663, 663, 674, 674, 694, 694, 696, 696, 730, 730, 750, 750, 770, 770, 779, 779, 838, 838, 846, 846, 859, 859, 863, 863], "q = (0, 1/2, 0)": [35, 35, 35, 35, 55, 55, 59, 59, 76, 76, 87, 87, 89, 89, 101, 101, 102, 102, 115, 115, 116, 116, 119, 119, 125, 125, 126, 126, 130, 130, 134, 134, 140, 140, 145, 145, 148, 148, 156, 156, 158, 158, 160, 160, 161, 161, 163, 163, 165, 165, 171, 171, 177, 177, 178, 178, 185, 185, 192, 192, 195, 195, 200, 200, 201, 201, 211, 211, 212, 212, 222, 222, 225, 225, 229, 229, 231, 231, 244, 244, 245, 245, 248, 248, 256, 256, 273, 273, 276, 276, 280, 280, 287, 287, 297, 297, 338, 338, 339, 339, 358, 358, 368, 368, 374, 374, 380, 380, 382, 382, 406, 406, 412, 412, 416, 416, 429, 429, 434, 434, 434, 434, 443, 443, 445, 445, 464, 464, 470, 470, 476, 476, 478, 478, 511, 511, 519, 519, 556, 556, 582, 582, 601, 601, 654, 654, 676, 676, 682, 682, 708, 708, 732, 732, 753, 753, 763, 763, 799, 799, 837, 837, 846, 846, 848, 848, 864, 864], "q = (1/2, 0, 0)": [49, 49, 51, 51, 81, 81, 81, 81, 95, 95, 98, 98, 102, 102, 104, 104, 115, 115, 115, 115, 118, 118, 121, 121, 122, 122, 126, 126, 127, 127, 130, 130, 135, 135, 136, 136, 147, 147, 147, 147, 152, 152, 158, 158, 160, 160, 163, 163, 169, 169, 169, 169, 178, 178, 181, 181, 181, 181, 189, 189, 195, 195, 198, 198, 200, 200, 209, 209, 212, 212, 213, 213, 214, 214, 231, 231, 241, 241, 248, 248, 254, 254, 256, 256, 264, 264, 265, 265, 275, 275, 279, 279, 279, 279, 284, 284, 350, 350, 357, 357, 367, 367, 373, 373, 376, 376, 381, 381, 404, 404, 410, 410, 414, 414, 415, 415, 429, 429, 433, 433, 445, 445, 446, 446, 455, 455, 458, 458, 476, 476, 476, 476, 493, 493, 507, 507, 512, 512, 527, 527, 550, 550, 561, 561, 665, 665, 670, 670, 724, 724, 729, 729, 739, 739, 744, 744, 756, 756, 767, 767, 840, 840, 842, 842, 851, 851, 856, 856], "q = (1/2, 1/2, 0)": [50, 50, 50, 50, 82, 82, 82, 82, 95, 95, 95, 95, 104, 104, 104, 104, 116, 116, 116, 116, 119, 119, 119, 119, 124, 124, 124, 124, 129, 129, 129, 129, 134, 134, 134, 134, 148, 148, 148, 148, 153, 153, 153, 153, 159, 159, 159, 159, 174, 174, 174, 174, 178, 178, 178, 178, 186, 186, 186, 186, 195, 195, 195, 195, 202, 202, 202, 202, 212, 212, 212, 212, 225, 225, 225, 225, 247, 247, 247, 247, 253, 253, 253, 253, 266, 266, 266, 266, 275, 275, 275, 275, 282, 282, 282, 282, 353, 353, 353, 353, 369, 369, 369, 369, 380, 380, 380, 380, 406, 406, 406, 406, 415, 415, 415, 415, 431, 431, 431, 431, 446, 446, 446, 446, 456, 456, 456, 456, 476, 476, 476, 476, 498, 498, 498, 498, 522, 522, 522, 522, 555, 555, 555, 555, 667, 667, 667, 667, 727, 727, 727, 727, 739, 739, 739, 739, 763, 763, 763, 763, 841, 841, 841, 841, 854, 854, 854, 854], "q = (1/2, 0, 1/2)": [51, 51, 62, 62, 81, 81, 85, 85, 89, 89, 96, 96, 98, 98, 99, 99, 110, 110, 114, 114, 118, 118, 120, 120, 121, 121, 126, 126, 130, 130, 130, 130, 132, 132, 141, 141, 148, 148, 148, 148, 152, 152, 153, 153, 162, 162, 166, 166, 167, 167, 170, 170, 174, 174, 181, 181, 183, 183, 192, 192, 192, 192, 200, 200, 208, 208, 211, 211, 213, 213, 218, 218, 223, 223, 226, 226, 239, 239, 245, 245, 248, 248, 249, 249, 262, 262, 271, 271, 273, 273, 280, 280, 281, 281, 285, 285, 350, 350, 354, 354, 367, 367, 371, 371, 378, 378, 381, 381, 405, 405, 411, 411, 414, 414, 415, 415, 432, 432, 435, 435, 442, 442, 443, 443, 457, 457, 460, 460, 475, 475, 475, 475, 495, 495, 504, 504, 511, 511, 528, 528, 548, 548, 564, 564, 667, 667, 672, 672, 723, 723, 727, 727, 735, 735, 741, 741, 757, 757, 769, 769, 839, 839, 842, 842, 851, 851, 858, 858], "q = (1/2, 1/2, 1/2)": [58, 58, 58, 58, 82, 82, 82, 82, 89, 89, 89, 89, 102, 102, 102, 102, 111, 111, 111, 111, 120, 120, 120, 120, 124, 124, 124, 124, 129, 129, 129, 129, 139, 139, 139, 139, 145, 145, 145, 145, 155, 155, 155, 155, 160, 160, 160, 160, 174, 174, 174, 174, 176, 176, 176, 176, 186, 186, 186, 186, 194, 194, 194, 194, 210, 210, 210, 210, 215, 215, 215, 215, 226, 226, 226, 226, 243, 243, 243, 243, 247, 247, 247, 247, 265, 265, 265, 265, 278, 278, 278, 278, 282, 282, 282, 282, 352, 352, 352, 352, 367, 367, 367, 367, 380, 380, 380, 380, 407, 407, 407, 407, 415, 415, 415, 415, 433, 433, 433, 433, 443, 443, 443, 443, 458, 458, 458, 458, 475, 475, 475, 475, 498, 498, 498, 498, 520, 520, 520, 520, 557, 557, 557, 557, 670, 670, 670, 670, 726, 726, 726, 726, 736, 736, 736, 736, 764, 764, 764, 764, 841, 841, 841, 841, 855, 855, 855, 855]}, "dispersion_cm-1": {"(ζ, 0, 0)": {"ζ = 0": [0, 0, 0, 44, 47, 62, 67, 79, 82, 85, 87, 89, 90, 93, 94, 95, 99, "…", 846, 846, 848, 859, 874], "ζ = 1/4*": [30, 41, 50, 52, 53, 76, 76, 84, 87, 88, 90, 94, 95, 96, 99, 104, "…", 846, 847, 848, 856, 866], "ζ = 1/2": [49, 49, 51, 51, 81, 81, 81, 81, 95, 95, 98, 98, 102, 102, 104, 104, 115, 115, 115, 115, 118, 118, 121, 121, 122, 122, 126, 126, 127, 127, "…", 767, 767, 840, 840, 842, 842, 851, 851, 856, 856]}, "(0, ζ, 0)": {"ζ = 0": [0, 0, 0, 44, 47, 62, 67, 79, 82, 85, 87, 89, 90, 93, 94, 99, 100, "…", 846, 846, 851, 859, 868], "ζ = 1/4*": [19, 19, 29, 45, 45, 60, 60, 76, 78, 83, 86, 87, 87, 91, 98, 99, "…", 846, 847, 850, 860, 866], "ζ = 1/2": [35, 35, 35, 35, 55, 55, 59, 59, 76, 76, 87, 87, 89, 89, 101, 101, 102, 102, 115, 115, 116, 116, 119, 119, 125, 125, 126, 126, 130, 130, "…", 799, 799, 837, 837, 845, 845, 848, 848, 864, 864]}, "(0, 0, ζ)": {"ζ = 0": [0, 0, 0, 44, 47, 62, 67, 79, 82, 85, 87, 89, 90, 93, 94, 95, 99, "…", 846, 848, 859, 868, 870], "ζ = 1/4*": [13, 25, 34, 45, 52, 63, 66, 75, 77, 78, 87, 88, 88, 92, 95, "…", 847, 850, 858, 868, 870], "ζ = 1/2": [27, 27, 48, 48, 60, 60, 68, 68, 79, 79, 80, 80, 90, 90, 98, 98, 100, 100, 104, 104, 110, 110, 118, 118, 126, 126, 127, 127, 133, 133, "…", 782, 782, 838, 838, 847, 847, 855, 855, 869, 869]}}, "density_of_states": {"bin_width_cm-1": 50, "percent_of_modes": [1, 7, 14, 15, 11, 9, 1, 7, 9, 7, 3, 2, 0, 3, 4, 3, 3, 2]}, "mean_frequency_cm-1": 333, "mean_frequency_by_element_cm-1": {"Y": 185, "Se": 261, "Cl": 165, "O": 428}, "debye_temperature_of_the_mean_frequency_K": 639, "widest_gap_cm-1": 47, "branch_groups": [{"branches": 96, "range_cm-1": [0, 301], "kinetic_energy_percent": {"Y": 36, "O": 33, "Se": 18, "Cl": 12}}, {"branches": 48, "range_cm-1": [332, 607], "kinetic_energy_percent": {"O": 90}}, {"branches": 16, "range_cm-1": [654, 799], "kinetic_energy_percent": {"O": 84, "Se": 15}}, {"branches": 8, "range_cm-1": [836, 874], "kinetic_energy_percent": {"O": 88, "Se": 12}}], "zero_point_energy_meV_per_atom": 61.9, "vibrational_free_energy_meV_per_atom": {"50 K": 62, "100 K": 60, "200 K": 49, "298 K": 29, "600 K": -66, "1000 K": -248}, "vibrational_entropy_J_per_K_mol_atoms": {"50 K": 1.7, "100 K": 6.2, "200 K": 15.1, "298 K": 22.2, "600 K": 37.4, "1000 K": 49.6}, "isochoric_heat_capacity_J_per_K_mol_atoms": {"50 K": 3.7, "100 K": 9.5, "200 K": 16.2, "298 K": 19.6, "600 K": 23.2, "1000 K": 24.3}, "isochoric_specific_heat_at_298_K_J_per_g_K": 0.467, "mean_on_site_force_constant_N_per_m": {"Y": 222, "Se": 558, "Cl": 63, "O": 218}, "rms_displacement_along_one_axis_at_298_K_Å": {"Y": 0.08, "Se": 0.088, "Cl": 0.107, "O": 0.104}, "rms_displacement_along_one_axis_at_0_K_Å": {"Y": 0.037, "Se": 0.039, "Cl": 0.057, "O": 0.061}, "rms_displacement_by_axis_at_298_K_Å": {"Y": {"a": 0.083, "b": 0.079, "c": 0.078}, "Se": {"a": 0.096, "b": 0.078, "c": 0.089}, "Cl": {"a": 0.11, "b": 0.106, "c": 0.105}, "O": {"a": 0.105, "b": 0.106, "c": 0.103}}}, "ground_state": {"method": "r²SCAN", "program": "dft", "energy_above_hull_meV_per_atom": 0, "magnetic_order": "none"}, "notes_on_the_results": {"notes": ["For the interpolation, each force constant, apart from the dipoles' part, which is summed by Ewald's method, is shared among its pair's periodic images, with weights that fall as the seventh power of their distance, and the shares are then adjusted to meet Born and Huang's conditions of rotational invariance and zero stress. That leaves the modes at the superlattice's own wavevectors as they were calculated.", "The zone's boundary is listed only where a wave doubles the cell. The softest mode there has 50% of its kinetic energy on Y, 26% on Se and 20% on O, and moves the atoms mostly along a. Y moves furthest.", "The dispersion's lines are in the reciprocal axes of the conventional cell, and run from Γ up to the wave that doubles the primitive cell. A point with * is interpolated, which is least sure for the lowest branches, and can make a real mode imaginary, or an imaginary one real. At ζ = 0 the longitudinal modes have their shift for that direction. Only the lowest and the highest modes are listed, and … stands for the rest."]}, "run_times": {"this_property": ["r²SCAN single point, 195 runs: from 19 s (56 atoms, 24 k-points) to 3.9 min (112 atoms, 12 k-points) on 16 vCPUs, summing to 4.3 h.", "r²SCAN DFPT permittivity and Born charges with their ground state (56 atoms, 12 k-points, further k-points of its own for the field's response): 30 s on 16 vCPUs (AMD EPYC).", "phonopy, phonon spectrum and thermal properties from given force constants (56 atoms): 31 s on 4 vCPUs (Intel Xeon).", "phonopy, phonon spectrum and thermal properties from given force constants (56 atoms): 1.8 min on 1 vCPU (Intel Xeon).", "phonopy, phonon density of states from given force constants (56 atoms): 16 s on 1 vCPU (Intel Xeon).", "phonopy, phonon dispersion from given force constants (56 atoms): 4 s on 1 vCPU (Intel Xeon).", "Together these used 69 vCPU-hours."]}}